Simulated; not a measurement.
{"formula": "Ce3Pt5Si", "space_group": "Imma", "property": "a calculation that gave no result", "of": {"calculation": "small strains"}, "method": {"name": "small strains, for the crystal as relaxed in r²SCAN", "program": "The DFT code for the ground state"}, "notes": ["The remaining notes are on the crystal's structure and ground state.", "r²SCAN leaves the 4f electron of trivalent Ce at the Fermi level, which can make an insulator a metal. A partly filled 4f shell has several states in r²SCAN, and a calculation can end in one that is up to 0.1 eV per atom above the lowest.", "r²SCAN can give a metal moments that are too large, or that the real one lacks, and can choose the wrong order."], "caution": "The crystal's structure or ground state is in some doubt; see the notes after the results.", "structure": {"cell": {"a": 7.328, "b": 13.021, "c": 7.553}, "sites": [["Ce", "4e", 0, 0.25, 0.6287], ["Ce", "8h", 0, 0.0494, 0.2771], ["Pt", "4c", 0.25, 0.25, 0.25], ["Pt", "16j", 0.2018, 0.1059, 0.9369], ["Si", "4e", 0, 0.25, 0.0323]], "relaxed_in": "r²SCAN", "starting_structure": "a calculated one from the Materials Project"}, "ground_state": {"method": "r²SCAN", "program": "dft", "energy_above_hull_meV_per_atom": 3, "magnetic_order": "ferromagnetic", "kind_of_order_is_decided_in_this_method": false}, "notes_on_the_results": {"notes": ["A strained cell's electrons did not reach self-consistency.", "The remaining notes are on the crystal's structure and ground state.", "The magnetic order is undecided, since the lowest states are too close to rank with confidence."]}, "run_times": {"this_calculation": ["r²SCAN relaxation in a fixed cell for the elastic constants, with its SCF unconverged, 7 runs (36 atoms, 144 k-points, spin-polarised): 31 to 77 min each on 16 vCPUs (AMD EPYC), summing to 5.6 h.", "r²SCAN relaxation in a fixed cell for the elastic constants, with its SCF unconverged, 4 runs (36 atoms, 144 k-points, spin-polarised): 17 to 46 min each on 32 vCPUs (AMD EPYC), summing to 2.1 h.", "Together these used 157 vCPU-hours."]}}